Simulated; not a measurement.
{"formula": "Cu3SbS4", "space_group": "Pmn2_1", "property": "Bader charges", "method": {"name": "r²SCAN, with Bader's analysis of the density", "program": "our DFT code", "known_error": "In our tests on over 100 crystals, our DFT code's and VASP's mean charges of an element differed by 0.01 e in the median, and by about 0.3 e at most, in perchlorates, where our DFT code's match a calculation with all the electrons."}, "notes": ["A Bader charge is not an oxidation state: in a salt it's usually smaller, and in an alloy it also counts how the atoms share the space.", "Our own script averages the atoms' charges, and gives any maximum of the density on a bond between two like atoms of a non-metal or metalloid to those atoms.", "Electrons between the atoms, as in an electride, count as an atom's unless the density has a maximum there.", "The values leave out spin–orbit coupling.", "The remaining notes are on the crystal's structure and ground state.", "A real form can lie above another if it is made at high pressure or temperature. DFT can also misrank two forms, as r²SCAN puts rutile above anatase, and hcp Co above bcc.", "r²SCAN puts Cu's and Ag's filled d levels too high, so such a compound's gap is typically 0.6 to 1.1 eV too narrow, and can close."], "caution": "The crystal's structure or ground state is in some doubt; see the notes after the results.", "values": {"mean_charges_e": {"Cu": 0.56, "Sb": 1.45, "S": -0.78}, "mean_basin_volumes_Å3": {"Cu": 13.7, "Sb": 20.0, "S": 23.4}}, "structure": {"cell": {"a": 7.551, "b": 6.544, "c": 6.265}, "sites": [["Cu", "2a", 0, 0.1664, 0], ["Cu", "4b", 0.2514, 0.3317, 0.499], ["Sb", "2a", 0, 0.8332, 0.5025], ["S", "2a", 0, 0.1802, 0.6355], ["S", "2a", 0, 0.8324, 0.1144], ["S", "4b", 0.2388, 0.3429, 0.1351]], "relaxed_in": "r²SCAN", "starting_structure": "a calculated one from the Materials Project"}, "ground_state": {"method": "r²SCAN", "program": "our DFT code", "energy_above_hull_meV_per_atom": 21, "magnetic_order": "none"}, "notes_on_the_results": {"notes": ["The remaining notes are on the crystal's structure and ground state.", "Another structure of this formula, a measured one (COD 9011133) in space group I-42m, lies 7 meV per atom below the crystal."]}, "run_times": {"this_property": ["Our DFT code, r²SCAN single point with Bader charges (16 atoms, 300 k-points): 29 s on 16 vCPUs (Intel Xeon)."]}}